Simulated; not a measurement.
{"formula": "Ba2YMoO6", "space_group": "P2_1/c", "property": "orbital make-up of the electronic states", "method": {"name": "r²SCAN+U (U = 2.7 eV on Mo), with Löwdin's projections of the states", "program": "our DFT code", "known_error": "In our tests on eleven compounds of Cr to Ni, VASP's U, which acts on other orbitals than our DFT code's, gave the d states 1 to 9 points more of the valence edge, in one made the lowest empty state another band's, and moved the d states' centre up by up to 0.4 eV and the anion's p down by up to 0.6 in the five where those were compared, while another choice of orbitals often changes a share by 10 to 60% of itself."}, "notes": ["Our DFT code projects the states on free atoms' orbitals, made orthogonal by Löwdin's method, and our own script averages over energy, so counts and shares are approximate.", "A shell's centre is the mean energy of the middle 80% of its filled states, over all its element's atoms, and its marks are the means around their 10% and 90% points. Its count includes its share of the bonds, so a formally empty shell has one too.", "What a shell has below the lowest energy that is counted, as in the 2s bands of N, O and F, is left out, so its count can be short.", "Energies are from the valence-band top, and states are counted down to −12 eV, or −17 for Ba 5p. A shell may have gaps between its marks, so its centre is a mean and needn't be a level. Weight in a distant band can pull a mark far out, and the centre too.", "The U lowers the filled states of the shell that it acts on and raises the empty ones, so these figures depend on its size.", "The shares of the highest filled and the lowest empty state are means over any states that are degenerate with them. Those within 0.3 eV can differ, since a flatter band nearby can outweigh that state.", "The rest of the states lies in shells that aren't named, such as most elements' outer s, or in no orbital, as between the atoms. Most metals' empty p shells aren't projected on, so their neighbours' counts and shares take in part of that weight.", "The empty d shell of Ba is projected on for the shares, and not for the counts.", "The d shells of Ba and Y are wide enough to take in part of the neighbours' states, so their weight in the filled states can be too high.", "These states are calculated without spin–orbit coupling, which would split Ba 5p.", "The remaining notes are on the crystal's structure and ground state.", "The crystal's structure is within 0.1 Å of space group C2/m.", "The gap in r²SCAN+U may be too narrow, but a U on Mo or W can also open a gap in a crystal that is really a metal.", "r²SCAN+U can choose the wrong magnetic order, or give one to a crystal that really has none.", "A U can give moments to a compound with one d electron that really has none, as it does the metal SrVO₃, and VO₂, whose ions really pair.", "With a U, an order of the d orbitals can distort a crystal far more than it really does."], "caution": "The crystal's structure or ground state is in some doubt; see the notes after the results.", "structure": {"cell": {"a": 5.938, "b": 5.929, "c": 10.334, "beta": 125.05}, "sites": [["Ba", "4e", 0.2504, 0.0001, 0.7501], ["Y", "2a", 0, 0, 0], ["Mo", "2d", 0.5, 0, 0.5], ["O", "4e", 0.2522, 0.7384, 0.9903], ["O", "4e", 0.2624, 0.229, 0.4913], ["O", "4e", 0.2811, 0.0006, 0.2626]], "relaxed_in": "r²SCAN+U (U = 2.7 eV on Mo)", "starting_structure": "a calculated one from the Alexandria database"}, "values": {"filled_shells": {"Ba 5p": {"electrons_per_atom": 5.9, "centre_eV": -12.43, "lower_mark_eV": -12.6, "upper_mark_eV": -11.7}, "Y 4d": {"electrons_per_atom": 1.3, "centre_eV": -3.9, "lower_mark_eV": -5.7, "upper_mark_eV": -2.3}, "Mo 4d": {"electrons_per_atom": 3.4, "centre_eV": -4.89, "lower_mark_eV": -6.0, "upper_mark_eV": -1.0}, "O 2p": {"electrons_per_atom": 5.0, "centre_eV": -3.43, "lower_mark_eV": -5.4, "upper_mark_eV": -2.1}}, "shares_within_0.3_eV_of_the_valence_band_top_percent": {"Mo 4d": 47, "O 2p": 41, "Ba 5d": 4, "Y 4d": 4, "the rest": 4}, "shares_within_0.3_eV_of_the_conduction_band_bottom_percent": {"Mo 4d": 64, "O 2p": 14, "Y 4d": 14, "Ba 5d": 6, "the rest": 3}, "shares_of_the_highest_filled_state_percent": {"O 2p": 48, "Mo 4d": 43, "Y 4d": 3, "Ba 5d": 1, "the rest": 3}, "shares_of_the_lowest_empty_state_percent": {"Mo 4d": 68, "Y 4d": 15, "O 2p": 8, "Ba 5d": 7, "the rest": 2}, "other_spins_edge_below_the_valence_band_top_eV": 1.68, "other_spins_edge_above_the_conduction_band_bottom_eV": 0.53, "top_and_bottom_have_opposite_spins": false}, "ground_state": {"method": "r²SCAN+U", "program": "our DFT code", "energy_above_hull_meV_per_atom": 0, "magnetic_order": "ferromagnetic", "kind_of_order_is_decided_in_this_method": false}, "notes_on_the_results": {"notes": ["The highest energy at which Ba 5p holds most of the states is −12.21 eV, and the next band begins 5.75 eV above that.", "The remaining notes are on the crystal's structure and ground state.", "The starting structure has space group C2/m with 10 atoms in the primitive cell.", "The magnetic order is undecided, since an order that lay near or below parallel spins in rougher runs has no final run on this structure.", "The electrons with a U may settle in several states, and this is the lowest that a search found in this cell.", "The search for the ground state also went on from the structure and moments of another calculation of this crystal, which had ended lower than its usual starts, and whose times aren't counted here. That calculation began from its own structure, in space group P2_1/c, which may have been a measured one."]}, "run_times": {"this_property": ["Our DFT code, r²SCAN+U single point with density of states, 2 runs (20 atoms, 100 k-points, 700-point k-mesh for the density of states, spin-polarised): 3.1 to 7.7 min each on 16 vCPUs (Intel Xeon).", "Of these, the runs added for the analysis of the shells (methods run: r²SCAN+U) used 49 vCPU-minutes.", "Of these, the runs added for the analysis of the band edges (methods run: r²SCAN+U) used 2.0 vCPU-hours.", "A calculation may also rest on runs that weren't added for it."]}}